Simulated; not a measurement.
{"material": "amorphous SiO₂/largely crystalline HfO₂ with an oxide layer of 75% Ce and 25% Dy", "family": "dipole layers between amorphous silica and largely crystalline hafnia", "design": {"dopant": "Ce", "codopant": "Dy", "share": 25}, "added_cations_1e14_per_cm2": {"Ce": 5.44, "Dy": 1.81}, "method": "Learned potentials made this structure. NEP89 quenched the two films, and PET-MAD relaxed them, and then, with every mass set to 25 u, melted the middle of the stack at 5000 K, held it at 3200 K for 4.5 ps, cooled it to 1400 K in 9 ps and then to 100 K, and relaxed it. r²SCAN in our DFT code at 500 eV (PAW, Γ point, dipole correction) then relaxed it for up to 12 steps, towards 0.12 eV/Å. Atoms tagged 0 stayed where the potentials put them, and those tagged 2 moved as one body. The undoped stacks' and crystalline oxides' values were calculated beforehand in our DFT code, with the same PAW files. A threshold shift is the vacuum step of a blank, which is the same stack with a layer of HfO₂, less this stack's. The learned potential is poor for open 4f shells, so it melted Y in place of Dy, and only the DFT relaxation tells the two apart. There Dy is trivalent, with its 4f electrons held in the core, so their levels are left out of the gap.", "check_against_measurements": "This method missed its check: for six elements, differences between mean shifts were 0.32 V off, where 0.25 was allowed and predicting no change gives 0.44. That supports a large change's direction, and not its size. The other quantities are unchecked. No measured shift was compared for Ce. Measured with Dy alone, in other stacks: about −0.25 V from a 1 nm cap, of which an unknown share reached the interface (Van Elshocht et al., Journal of Vacuum Science and Technology B 27, 209, 2009).", "limits": "There is no silicon channel, gate metal or fixed charge, and the layer was put at the interface by hand. The potentials have no explicit long-range electrostatics. PET-MAD's energies favour large dipoles more than r²SCAN's do, so it probably exaggerates differences between layers. The slab's free faces can set its gap. The melt's height is fixed by an assumed volume for each oxide, which the added thickness mostly repeats.", "note": "This is one small glass. Its step scatters from glass to glass by 0.6 to 1.2 V, depending on the layer, so only the mean of many is a prediction. A state's shares are as our DFT code divides it among the atoms, and another division would give other shares.", "caution": "Some of these results are doubtful; see the notes after them.", "zero_of_the_shifts": "The blank only adds HfO₂ to HfO₂, which should shift nothing, yet its vacuum step lies 0.26 ± 0.05 V from that of the stack with no layer, for an unknown cause. So the zero of these shifts is unsure by about that much, and those from the blank were mostly more negative than the measured ones.", "threshold_shift_of_all_cells_V": {"mean": -0.391, "standard_error": 0.057, "cells": 126, "mean_from_the_stack_with_no_layer": -0.13}, "r2SCAN": {"vacuum_step_hafnia_less_silica_eV": -1.242, "slab_gap_eV": 1.564, "highest_filled_state_shares": {"Si": 0.0, "O": 0.94, "Hf": 0.06, "Ce": 0.0, "Dy": 0.0}, "lowest_empty_state_shares": {"Si": 0.0, "O": 0.05, "Hf": 0.0, "Ce": 0.95, "Dy": 0.0}, "threshold_shift_V": -0.537, "largest_force_left_eV_per_angstrom": 0.104, "dopants": {"Ce": {"effective_coordination_number": 5.46, "oxygen_bond_angstrom": 2.267, "share_of_its_oxygens_on_Si": 0.31, "share_of_its_oxygens_on_Hf": 0.62}, "Dy": {"effective_coordination_number": 5.82, "oxygen_bond_angstrom": 2.279, "share_of_its_oxygens_on_Si": 0.54, "share_of_its_oxygens_on_Hf": 0.46}}, "Si_O_Si_bridges": 42, "oxygens_on_one_Si": 12, "O_O_bonds": 0}, "structure_from_the_learned_potentials": {"cell_angstrom": [10.5, 10.5, 29.0], "elements": "Si O O Si O O O O O O O O O O Si O O O O Si O Si O Si O O O Si O O Si O Si Si O O O O O Si O O Si Si Si Si Si O O O O O O Si Si O O O Si Si Si Si O O O O O O Si Si O O O O O Hf O O Hf Hf O O O Hf Hf O Hf O Hf O O Hf O O O O O O O O O O Hf Hf O Hf O Hf Hf Hf O O Hf O O O O O O O O Hf O O O O O O Hf O O Hf O Hf Hf O Hf O Hf Hf Hf O O O O Ce O Dy O Ce Ce O O O O O O Ce O O O Dy O O Ce Ce O", "tags": "01100000110010110111111101010010011001101110101111100110110000110000011012222112121222122211122222122121112111112111221112112121122211112221212211111111111111111111111", "positions_angstrom": [[5.218, 5.362, 7.779], [1.555, 8.422, 14.751], [8.578, 3.808, 9.173], [4.324, 3.213, 5.89], [1.137, 1.319, 5.705], [6.629, 0.207, 5.908], [0.399, 10.289, 7.86], [4.559, 6.758, 7.22], [0.649, 4.299, 9.345], [2.51, 2.468, 15.351], [2.836, 3.386, 5.248], [2.194, 7.564, 6.436], [0.826, 8.54, 9.867], [7.838, 1.337, 8.025], [1.213, 2.832, 9.074], [7.644, 7.302, 11.146], [4.456, 1.588, 6.018], [8.851, 9.041, 9.31], [2.386, 9.066, 11.949], [7.983, 0.612, 11.773], [4.808, 5.536, 9.368], [4.817, 9.47, 9.093], [4.473, 9.881, 10.616], [3.289, 3.164, 11.397], [0.028, 6.51, 5.287], [7.324, 0.918, 15.532], [10.154, 7.907, 7.441], [7.513, 8.589, 10.169], [5.563, 3.87, 5.014], [4.366, 4.037, 7.312], [2.788, 1.741, 13.914], [4.326, 9.26, 6.067], [7.028, 4.199, 5.715], [9.735, 4.948, 8.907], [1.795, 0.493, 13.881], [3.38, 8.829, 8.432], [7.637, 2.713, 5.924], [6.163, 8.517, 9.193], [2.449, 2.779, 12.726], [1.472, 2.885, 5.984], [2.456, 2.587, 10.112], [7.546, 3.675, 16.309], [5.519, 2.179, 13.039], [0.607, 7.782, 6.117], [0.68, 7.033, 10.534], [0.201, 0.11, 6.238], [0.715, 7.141, 15.272], [4.231, 7.274, 11.335], [7.235, 9.847, 11.156], [8.58, 4.429, 13.7], [4.633, 8.874, 13.247], [1.792, 2.91, 7.576], [9.182, 0.542, 5.927], [3.663, 6.029, 10.45], [8.722, 2.167, 9.186], [9.522, 5.233, 7.337], [8.151, 1.718, 10.605], [10.359, 1.904, 9.173], [10.381, 8.952, 8.673], [7.81, 1.194, 6.423], [5.103, 0.162, 6.46], [3.623, 8.076, 7.006], [9.898, 6.306, 9.768], [9.343, 0.367, 12.582], [5.194, 0.178, 8.068], [0.514, 9.245, 5.403], [6.644, 5.122, 7.01], [0.252, 3.848, 5.511], [9.777, 5.136, 5.75], [3.933, 8.868, 11.771], [5.529, 5.929, 13.722], [8.309, 4.967, 5.028], [8.657, 7.066, 18.487], [5.439, 8.346, 22.162], [5.44, 5.627, 21.977], [1.942, 6.881, 23.559], [1.941, 5.628, 21.977], [8.954, 9.697, 18.634], [9.169, 5.699, 19.916], [5.437, 1.626, 23.551], [5.806, 7.301, 19.07], [3.687, 0.333, 23.915], [1.87, 9.25, 18.201], [7.188, 9.464, 22.448], [0.189, 4.219, 22.465], [1.936, 3.101, 22.169], [8.756, 0.206, 16.802], [7.186, 2.773, 23.985], [8.936, 1.626, 23.553], [8.939, 3.104, 22.172], [7.22, 6.211, 15.531], [5.886, 4.754, 15.523], [8.81, 1.884, 18.082], [7.188, 8.028, 23.981], [1.932, 0.378, 21.964], [8.943, 5.632, 21.983], [8.936, 0.379, 21.964], [1.941, 8.348, 22.161], [10.465, 3.946, 15.89], [0.187, 2.773, 23.986], [5.437, 0.375, 21.963], [10.317, 9.39, 16.586], [3.689, 4.216, 22.458], [1.662, 0.286, 19.815], [0.429, 6.769, 19.691], [5.247, 5.494, 19.597], [3.69, 8.03, 23.98], [1.979, 5.395, 19.766], [1.924, 4.264, 16.058], [0.098, 2.799, 18.67], [5.971, 3.299, 14.091], [7.45, 9.064, 16.613], [5.44, 6.88, 23.56], [6.875, 1.3, 12.81], [3.383, 6.521, 18.92], [3.63, 10.128, 16.33], [7.186, 0.331, 23.92], [3.692, 5.584, 23.932], [6.968, 9.623, 20.34], [5.581, 9.858, 18.172], [0.556, 6.867, 16.894], [3.69, 9.464, 22.444], [7.198, 4.677, 20.123], [0.447, 1.794, 20.253], [7.19, 5.585, 23.938], [4.371, 1.266, 13.802], [8.94, 8.351, 22.17], [1.387, 1.364, 17.982], [7.303, 3.341, 18.317], [5.439, 3.1, 22.166], [0.197, 5.585, 23.941], [1.936, 1.626, 23.552], [4.668, 7.787, 15.842], [5.509, 0.4, 19.893], [7.247, 8.615, 18.568], [3.64, 10.11, 20.15], [0.191, 9.466, 22.446], [0.184, 0.331, 23.921], [8.942, 6.883, 23.566], [10.497, 8.393, 18.435], [7.189, 4.218, 22.463], [5.735, 4.652, 17.837], [3.687, 2.774, 23.981], [0.194, 8.029, 23.979], [6.046, 2.121, 19.209], [3.76, 6.827, 14.128], [2.131, 6.4, 10.055], [9.062, 5.598, 16.406], [4.802, 2.578, 11.621], [3.917, 8.445, 17.835], [7.85, 6.704, 13.275], [1.673, 4.211, 18.106], [0.391, 9.401, 20.286], [3.681, 4.385, 20.348], [9.716, 7.011, 14.695], [7.344, 8.618, 13.865], [1.662, 5.876, 14.779], [5.953, 9.666, 15.027], [0.183, 4.338, 20.329], [9.124, 4.412, 18.386], [3.88, 5.019, 15.676], [0.554, 9.344, 12.859], [3.458, 4.77, 11.459], [0.258, 7.265, 12.056], [1.612, 0.091, 16.14], [8.699, 2.61, 14.511], [10.008, 1.223, 15.557]]}, "structure_after_r2SCAN": {"cell_angstrom": [10.5, 10.5, 29.0], "elements": "Si O O Si O O O O O O O O O O Si O O O O Si O Si O Si O O O Si O O Si O Si Si O O O O O Si O O Si Si Si Si Si O O O O O O Si Si O O O Si Si Si Si O O O O O O Si Si O O O O O Hf O O Hf Hf O O O Hf Hf O Hf O Hf O O Hf O O O O O O O O O O Hf Hf O Hf O Hf Hf Hf O O Hf O O O O O O O O Hf O O O O O O Hf O O Hf O Hf Hf O Hf O Hf Hf Hf O O O O Ce O Dy O Ce Ce O O O O O O Ce O O O Dy O O Ce Ce O", "tags": "01100000110010110111111101010010011001101110101111100110110000110000011012222112121222122211122222122121112111112111221112112121122211112221212211111111111111111111111", "positions_angstrom": [[5.218, 5.362, 7.779], [1.362, 8.184, 14.531], [8.541, 3.802, 9.17], [4.324, 3.213, 5.89], [1.137, 1.319, 5.705], [6.629, 0.207, 5.908], [0.399, 10.289, 7.86], [4.559, 6.758, 7.22], [0.604, 4.243, 9.369], [2.395, 2.246, 15.259], [2.836, 3.386, 5.248], [2.194, 7.564, 6.436], [0.807, 8.479, 9.862], [7.838, 1.337, 8.025], [1.169, 2.787, 9.05], [7.636, 7.263, 11.078], [4.456, 1.588, 6.018], [8.86, 9.046, 9.309], [2.314, 9.433, 11.676], [7.905, 0.552, 11.708], [4.868, 5.521, 9.378], [4.842, 9.442, 9.066], [4.57, 9.805, 10.612], [3.21, 3.11, 11.337], [0.028, 6.51, 5.287], [7.105, 0.673, 15.43], [10.154, 7.907, 7.441], [7.5, 8.543, 10.107], [5.563, 3.87, 5.014], [4.366, 4.037, 7.312], [2.651, 1.568, 13.797], [4.326, 9.26, 6.067], [7.028, 4.199, 5.715], [9.712, 4.92, 8.904], [1.605, 0.362, 13.756], [3.38, 8.829, 8.432], [7.637, 2.713, 5.924], [6.176, 8.463, 9.095], [2.386, 2.714, 12.68], [1.472, 2.885, 5.984], [2.4, 2.497, 10.073], [7.331, 3.408, 16.163], [5.369, 2.028, 12.942], [0.607, 7.782, 6.117], [0.799, 6.91, 10.395], [0.201, 0.11, 6.238], [0.49, 6.894, 15.014], [3.98, 7.252, 11.285], [7.169, 9.807, 11.065], [8.284, 4.324, 13.781], [4.291, 8.731, 13.234], [1.792, 2.91, 7.576], [9.182, 0.542, 5.927], [3.616, 5.976, 10.335], [8.69, 2.162, 9.182], [9.522, 5.233, 7.337], [8.127, 1.713, 10.604], [10.314, 1.873, 9.14], [10.381, 8.952, 8.673], [7.81, 1.194, 6.423], [5.103, 0.162, 6.46], [3.623, 8.076, 7.006], [9.904, 6.277, 9.764], [9.241, 0.251, 12.532], [5.194, 0.178, 8.068], [0.514, 9.245, 5.403], [6.644, 5.122, 7.01], [0.252, 3.848, 5.511], [9.777, 5.136, 5.75], [3.782, 8.882, 11.692], [5.322, 5.722, 13.614], [8.309, 4.967, 5.028], [8.472, 6.686, 18.274], [5.229, 7.895, 21.948], [5.23, 5.176, 21.764], [1.732, 6.43, 23.346], [1.731, 5.176, 21.764], [8.741, 9.316, 18.436], [8.98, 5.3, 19.697], [5.227, 1.175, 23.337], [5.604, 6.887, 18.842], [3.477, -0.118, 23.702], [1.667, 8.887, 17.992], [6.978, 9.012, 22.234], [-0.021, 3.767, 22.252], [1.726, 2.65, 21.955], [8.559, -0.144, 16.626], [6.976, 2.322, 23.772], [8.726, 1.175, 23.34], [8.729, 2.653, 21.959], [6.942, 6.016, 15.551], [5.642, 4.545, 15.483], [8.614, 1.524, 17.911], [6.978, 7.576, 23.768], [1.722, -0.074, 21.751], [8.733, 5.181, 21.77], [8.726, -0.072, 21.751], [1.731, 7.897, 21.948], [10.277, 3.625, 15.625], [-0.023, 2.321, 23.773], [5.227, -0.076, 21.75], [10.129, 9.052, 16.394], [3.479, 3.765, 22.244], [1.458, -0.11, 19.624], [0.228, 6.36, 19.456], [5.028, 5.101, 19.438], [3.48, 7.578, 23.767], [1.774, 4.992, 19.581], [1.714, 4.033, 15.878], [-0.098, 2.408, 18.499], [5.682, 3.114, 14.055], [7.239, 8.759, 16.412], [5.23, 6.428, 23.347], [6.781, 1.246, 12.721], [3.183, 6.156, 18.808], [3.464, 9.857, 16.138], [6.976, -0.12, 23.707], [3.482, 5.133, 23.719], [6.753, 9.172, 20.119], [5.368, 9.453, 17.946], [0.369, 6.532, 16.631], [3.48, 9.013, 22.23], [6.994, 4.26, 19.911], [0.215, 1.374, 20.073], [6.98, 5.133, 23.724], [4.216, 1.042, 13.614], [8.73, 7.899, 21.956], [1.235, 1.022, 17.825], [7.102, 2.965, 18.141], [5.229, 2.649, 21.952], [-0.013, 5.134, 23.727], [1.726, 1.175, 23.339], [4.395, 7.496, 15.727], [5.317, -0.027, 19.686], [7.048, 8.203, 18.334], [3.444, 9.677, 19.925], [-0.019, 9.015, 22.232], [-0.026, -0.12, 23.707], [8.732, 6.432, 23.352], [10.288, 8.017, 18.228], [6.979, 3.767, 22.249], [5.464, 4.235, 17.679], [3.477, 2.322, 23.768], [-0.016, 7.578, 23.766], [5.882, 1.682, 18.999], [3.493, 6.59, 13.916], [2.172, 6.316, 9.688], [8.856, 5.273, 16.162], [4.721, 2.524, 11.528], [3.681, 8.063, 17.694], [7.506, 6.528, 13.222], [1.449, 3.866, 17.898], [0.194, 8.987, 20.07], [3.465, 3.952, 20.138], [9.48, 6.798, 14.459], [6.966, 8.425, 13.753], [1.435, 5.622, 14.526], [5.615, 9.485, 15.022], [-0.024, 3.924, 20.124], [8.944, 4.046, 18.159], [3.619, 4.846, 15.549], [0.507, 9.219, 12.614], [3.334, 4.73, 11.354], [0.749, 7.05, 11.975], [1.411, -0.188, 15.96], [8.526, 2.374, 14.44], [9.819, 0.931, 15.441]]}, "notes_on_the_results": {"known_limit": "Where our DFT code holds a lanthanide's 4f shell in the core, it uses pslibrary's PAW files with an added f projector. That projector was set by agreement with VASP, so a repeat in VASP isn't wholly independent. "}, "run_times": ["melt and quench of 2 cells with the learned potential PET-MAD, 64 runs (167 atoms): 2,269 to 6,037 s each on 4 vCPUs (AMD EPYC, Intel Xeon).", "r²SCAN relaxation in our DFT code, 127 runs (167 atoms): 453 to 4,989 s each on 16 vCPUs (AMD EPYC, Intel Xeon).", "HSE06 single point in our DFT code, 4 runs (167 atoms): 740 to 1,771 s each on 16 vCPUs (Intel Xeon).", "r²SCAN relaxation in our DFT code, with no result as it passed its time limit: 21,604 s on 16 vCPUs (Intel Xeon)."]}